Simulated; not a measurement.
{"formula": "Ag5F7", "space_group": "P-1", "property": "altermagnetism and spin splitting", "method": {"name": "r²SCAN", "program": "dft", "known_error": "Its classing of a given order agreed with a second analysis for all 137 antiferromagnets in our tests, so it is as sure as the calculated order and structure."}, "notes": ["These values belong to the calculated collinear order, which may well not be the real one, and another order would have others.", "The remaining notes are on the crystal's structure and ground state.", "r²SCAN can choose the wrong magnetic order, or give one to a crystal that really has none."], "caution": "The crystal's structure or ground state is in some doubt; see the notes after the results.", "values": {"is_altermagnet": false, "largest_spin_moment_within_a_sphere_μB": 0.45}, "structure": {"cell": {"a": 3.348, "b": 5.68, "c": 9.579, "alpha": 104.77, "beta": 92.27, "gamma": 100.23}, "sites": [["Ag", "1a", 0, 0, 0], ["Ag", "2i", 0.14, 0.2248, 0.417], ["Ag", "2i", 0.3426, 0.5983, 0.1935], ["F", "1f", 0.5, 0, 0.5], ["F", "2i", -0.0376, 0.9387, 0.2097], ["F", "2i", 0.209, 0.4997, 0.6362], ["F", "2i", 0.2943, 0.6917, 0.9497]], "relaxed_in": "r²SCAN", "starting_structure": "a calculated one from the Alexandria database"}, "ground_state": {"method": "r²SCAN", "program": "dft", "energy_above_hull_meV_per_atom": 2, "magnetic_order": "antiferromagnetic"}, "notes_on_the_results": {"notes": ["In the calculated order, spins are opposed in all of the Ag1–Ag1 pairs at 3.35 Å and in all of the Ag2–Ag2 pairs at 3.35 Å. An element's sites are numbered as they come in the structure. The real crystal's pattern can be another.", "It isn't an altermagnet, since a translation takes one spin's atoms to the other's, which makes the two spins' bands the same at every k-point. None of the orders that were searched is one.", "The remaining notes are on the crystal's structure and ground state.", "Without a U, the gap in r²SCAN of a compound with moments on an open d shell can be several times too narrow."]}}